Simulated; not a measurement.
{"formula": "Fe4NiRh5", "space_group": "P4/mmm", "property": "relaxed structure and formation energy", "method": {"name": "r²SCAN", "program": "dft", "known_error": "On magnetic metals in our tests, it missed measured formation enthalpies by 0.08 eV per atom and volumes by 2% on average. Its competing phases and elements may have used any of our builds. Put on one zero, their energies agreed within 0.13 meV per atom in nine of ten, but about one magnetic run in fifty ended in another state."}, "notes": ["A learned potential took the relaxation's first steps, and DFT finished it. No distortion of lower symmetry was looked for, except any that an order of spins or orbitals brings, so the crystal may be unstable against one.", "The hull is built from a list of measured and predicted phases of these elements, in the same method. Most of those were relaxed by a learned potential and then loosely by DFT, which in a few left the potential's cell as it was.", "In our tests the cohesive energies of 22 transition metals missed by 0.4 eV per atom on average, and a compound carries its elements' errors in proportion.", "The states at the Fermi level are averaged over about 0.1 eV.", "A label such as Fe1 counts that element's sites, in the structure's order.", "The formation energy is relative to ferromagnetic bcc Fe, ferromagnetic fcc Ni and fcc Rh.", "Our list of phases has no other structure of this formula, so none was compared.", "r²SCAN puts the magnetic metals Cr, Fe and Co too low in energy beside many of their compounds, so one that has been made can seem unstable, most of all where that element is among its competing phases. In our tests, the formation energies of CoSb, Co₂P, Zr₂Co, HfCo₂, FeGe, FeSi and Cr₃Si lay about 0.1 to 0.2 eV per atom above measured ones, but those of Pt's alloys with Cr or Fe (CrPt₃, FePt, FePt₃ and Fe₃Pt) lay about as far below.", "The calculation leaves out spin–orbit coupling, which is strong on Rh, and can change or remove the moments, and with them the order and any gap.", "r²SCAN can give a metal moments that are too large, or that the real one lacks, and can choose the wrong order."], "values": {"formation_energy_eV_per_atom": -0.181, "energy_above_hull_meV_per_atom": 11, "cohesive_energy_eV_per_atom": 5.23, "band_gap_eV": 0.0, "states_at_fermi_level_per_eV_per_atom": 0.49, "unenhanced_sommerfeld_coefficient_mJ_per_K2_per_mol_of_atoms": 1.16, "density_g_per_cm3": 9.98, "volume_Å3_per_atom": 13.25, "magnetic_order": "ferromagnetic", "kind_of_order_is_decided_in_this_method": true, "net_moment_μB_per_formula_unit": 19.51, "dimensions_of_bonding": 3, "is_polar": false, "nearest_neighbours_Å": {"Fe–Rh": 2.53, "Ni–Rh": 2.58}, "neighbours": {"Fe1": "8 Rh (4 at 2.53 and 4 at 2.63 Å), 1 Ni at 2.84 Å and 5 Fe (4 at 3.00 and 1 at 3.02 Å)", "Fe2": "8 Rh (4 at 2.58 and 4 at 2.60 Å) and 6 Fe (4 at 3.00 and 2 at 3.02 Å)", "Ni": "8 Rh at 2.58 Å, 2 Fe at 2.84 Å and 4 Ni at 3.00 Å", "Rh1": "8 Fe at 2.60 Å and 6 Rh (2 at 2.97 and 4 at 3.00 Å)", "Rh2": "4 Fe at 2.53 Å, 4 Ni at 2.58 Å and 6 Rh (2 at 2.93 and 4 at 3.00 Å)", "Rh3": "8 Fe (4 at 2.58 and 4 at 2.63 Å) and 6 Rh (1 at 2.93, 1 at 2.97 and 4 at 3.00 Å)"}, "lowest_mixture_of_other_formulas": [{"formula": "FeRh", "space_group": "Pm-3m", "share_of_atoms": 0.667, "formation_energy_eV_per_atom": -0.235, "structure_is_from": "the Materials Project"}, {"formula": "FeNi2Rh", "space_group": "P4/mmm", "share_of_atoms": 0.2, "formation_energy_eV_per_atom": -0.135, "structure_is_from": "Alexandria"}, {"formula": "FeRh7", "space_group": "Fm-3m", "share_of_atoms": 0.133, "formation_energy_eV_per_atom": -0.065, "structure_is_from": "Alexandria"}], "energy_above_that_mixture_meV_per_atom": 11}, "structure": {"cell": {"a": 2.999, "c": 14.734}, "sites": [["Fe", "2g", 0, 0, 0.1926], ["Fe", "2g", 0, 0, 0.3976], ["Ni", "1a", 0, 0, 0], ["Rh", "1d", 0.5, 0.5, 0.5], ["Rh", "2h", 0.5, 0.5, 0.0994], ["Rh", "2h", 0.5, 0.5, 0.2981]], "relaxed_in": "r²SCAN", "before_relaxation": {"source": "a calculated one from the Alexandria database", "space_group": "P4/mmm", "cell": {"a": 3.031, "c": 14.673}, "sites": [["Fe", "2g", 0, 0, 0.191], ["Fe", "2g", 0, 0, 0.3973], ["Ni", "1a", 0, 0, 0], ["Rh", "1d", 0.5, 0.5, 0.5], ["Rh", "2h", 0.5, 0.5, 0.0963], ["Rh", "2h", 0.5, 0.5, 0.2962]]}}, "run_times": {"relaxation_and_ground_state": ["The learned potential PET-OMat, first guess at the structure, which DFT may not use (10 atoms): 7 s on 4 vCPUs (AMD EPYC).", "r²SCAN single point, 10 runs (10 atoms): from 11 s (64 k-points, spin-polarised) to 62 s (676 k-points, spin-polarised) on 4 vCPUs, summing to 5.6 min.", "r²SCAN single point, 22 runs (spin-polarised): from 14 s (20 atoms, 196 k-points, light settings) to 58 s (40 atoms, 128 k-points, light settings) on 16 vCPUs, summing to 9.1 min.", "r²SCAN relaxation, 4 runs (spin-polarised, 5 steps): from 17 s (20 atoms, 144 k-points) to 25 s (10 atoms, 676 k-points) on 16 vCPUs (AMD EPYC), summing to 81 s.", "r²SCAN single point (10 atoms, 324 k-points, spin-polarised, light settings): 49 s on 4 vCPUs (AMD EPYC).", "r²SCAN single point with band energies (10 atoms, 676 k-points, bands at 169 k-points, spin-polarised): 28 s on 16 vCPUs (AMD EPYC).", "Together these used 3.3 vCPU-hours."]}}